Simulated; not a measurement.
{"formula": "LaCuAsO", "space_group": "P4/nmm", "property": "plasma frequency and Fermi velocity", "method": {"name": "r²SCAN", "program": "The DFT code and BoltzTraP2 26.3.1", "known_error": "In our tests on 28 metals, its plasma frequencies missed the measured ones by 13% in the median and were mostly too high, most of all in the magnets Fe and FeSn, at 1.7 and 2.6 times the measured."}, "notes": ["BoltzTraP2 interpolated the bands from 354 irreducible k-points. The sums over the Fermi surface are at 300 K, without spin–orbit coupling. The plasma frequency is Drude's, unscreened. All electrons are taken to have one mean free path λ, which isn't calculated. Correlations that make electrons heavier are left out."], "structure": {"origin_choice": 2, "cell": {"a": 4.095, "c": 8.586}, "sites": [["La", "2c", 0.25, 0.25, 0.3584], ["Cu", "2a", 0.75, 0.25, 0], ["As", "2c", 0.25, 0.25, 0.848], ["O", "2b", 0.75, 0.25, 0.5]], "relaxed_in": "r²SCAN", "starting_structure": "a calculated one from the Open Quantum Materials Database"}, "values": {"plasma_frequency_eV": 3.33, "rms_fermi_velocity_1e5_m_per_s": 4.56, "resistivity_times_mean_free_path_1e-16_ohm_m2": 20.7, "lowest_plasma_frequency_eV": 0.84, "highest_plasma_frequency_eV": 4.04, "resistivity_times_mean_free_path_along_best_axis_1e-16_ohm_m2": 14.2, "resistivity_times_mean_free_path_along_worst_axis_1e-16_ohm_m2": 261}, "ground_state": {"method": "r²SCAN", "program": "dft", "energy_above_hull_meV_per_atom": 0, "magnetic_order": "none"}, "notes_on_the_results": {"notes": ["The plasma frequency is 4.04 eV in the ab plane and 0.84 along c, with a root mean square of 3.33. On their own k-mesh, these sums have 0.37 states per eV and atom at the Fermi level.", "The resistivity times λ is 14.2 × 10⁻¹⁶ Ω m² in the ab plane and 261 along c, with a harmonic mean of 20.7."]}, "run_times": {"this_property": ["r²SCAN single point with band energies, 2 runs (8 atoms, 294 k-points): 17 s (bands at 147 k-points) and 20 s (bands at 65 k-points) on 4 vCPUs (AMD EPYC).", "r²SCAN single point with band energies, 3 runs (8 atoms, 294 k-points): from 10 s to 14 s (both of those: bands at 320 k-points) on 16 vCPUs (AMD EPYC), summing to 36 s.", "BoltzTraP2, band interpolation and Boltzmann transport, 3 runs (8 atoms, 4 bands): from 3 s (65 irreducible k-points) to 3 s (354 irreducible k-points) on 4 vCPUs (AMD EPYC), summing to 9 s.", "Together these used 13 vCPU-minutes."]}}